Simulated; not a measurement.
{"formula": "YWN3", "space_group": "C2/c", "property": "point defect", "of": {"defect": "O on N's site", "site": ["N", "8f", 0.133, 0.2417, 0.154]}, "method": {"name": "r²SCAN supercell at one k-point, searched from several starting structures in PBEsol, corrected for its size, and set against HSE06's band edges", "program": "VASP 6.6.1, with our DFT code for the band edges and the permittivity, and pydefect 0.10.1 for the correction", "known_error": "Twenty donors' levels were 0.15 eV from measured ones on average, but the seven deeper than 0.1 eV were 0.4 off and the worst 1.4; formation energies were 0.5 eV off for Schottky and Frenkel pairs, nearly all in halides, and a like calculation of neutral oxygen vacancies was 0.8 eV off."}, "notes": ["The remaining notes are on the crystal's structure and ground state.", "The gap in r²SCAN is typically 20 to 30% too narrow, by our tests."], "caution": "Some of these results are doubtful; see the notes after them.", "values": {"host_band_gap_eV": 3.38, "stable_charges": [1, 0], "further_charges_may_be_stable": true, "transition_levels": [{"charges": "+1/0", "above_valence_band_eV": 2.75, "below_conduction_band_eV": 0.63, "kind": "electron localised at the defect"}], "formation_energy_with_fermi_level_at_valence_band_top_eV": {"+1": -1.44, "0": 1.3}, "formation_energy_with_fermi_level_in_mid_gap_eV": 0.25, "growth_for_these_energies": {"favours_the_defect": "most", "chemical_potentials_from_elements_at_0_K_eV": {"O": -4.48, "N": -1.03}, "in_equilibrium_with": ["N₂ gas at 1000 K and 1 bar", "elemental W", "solid Y₂O₃ from the Materials Project"]}, "unpaired_electrons": {"+1": 0, "0": 1}, "capture_of_a_carrier": {"charge_before": 0, "captures": "hole", "zero_phonon_line_eV": 2.74, "relaxation_energy_eV": 0.33, "mean_phonon_energy_meV": 85, "huang_rhys_factor": 3.8, "classical_barrier_to_nonradiative_capture_eV": 4.47, "emission_peak_if_radiative_eV": 2.42, "emission_width_at_300_K_eV": 0.41}}, "structure": {"cell": {"a": 10.997, "b": 9.484, "c": 6.237, "beta": 111.24}, "sites": [["Y", "4e", 0, 0.0893, 0.25], ["Y", "4e", 0, 0.7059, 0.25], ["W", "8f", 0.2091, 0.4093, 0.2321], ["N", "8f", 0.1112, 0.1097, 0.6535], ["N", "8f", 0.133, 0.2417, 0.154], ["N", "8f", 0.143, 0.5011, 0.4436]], "relaxed_in": "r²SCAN", "starting_structure": "a calculated one from the Materials Project"}, "ground_state": {"method": "r²SCAN", "program": "our DFT code", "energy_above_hull_meV_per_atom": 14, "magnetic_order": "none"}, "notes_on_the_results": {"notes": ["Charges from +1 to −1 were calculated, in a supercell of 60 atoms whose images lie 9.5 Å apart. There, at one mean-value k-point, away from Γ, VASP relaxed eleven defect structures with PBEsol, and then, with r²SCAN, the best at each charge that the defect held. A relaxation stops, often at its first step in the second functional, once it is predicted to gain under 4 meV more in the first or 8 meV in the second, and that gain is counted. One that runs out of steps may have up to 50 meV left. The size correction (after Kumagai and Oba) uses a static permittivity of 13.3 to 17.0 by axis. Of three sites it is on the one that is lowest at a charge of +1, by 0.10 and 0.81 eV in PBEsol. Its other charges were started only there, and on another site its levels may differ.", "Aligned by the mean electrostatic potential, HSE06's valence-band top lies 0.44 eV below r²SCAN's, and its conduction-band bottom 0.25 eV above r²SCAN's, whose gap is 2.69 eV with the supercell's settings. These values leave out spin–orbit coupling, which narrows the ground state's gap by 0.02 eV. Unless it is said below, a deep level stays put while those edges move, so its depth changes by that edge's shift.", "At the level (+1/0) the electron is localised on and around one W (one with 3 N and 1 O neighbours). Its energy is taken from the orbital that it fills, in the distorted cell with that orbital empty, since r²SCAN would spread it out, and moves with the conduction-band bottom from r²SCAN to HSE06. It isn't known whether the defect can turn negative, since no starting structure put a second electron into the first one's distortion.", "At a charge of +1, it has 1 W at 1.82 Å and 2 Y at 2.29 to 2.49 Å, where N had 1 W at 1.78 Å and 2 Y at 2.28 to 2.46 Å. At a charge of 0 the defect has the localised electron. 40% of its orbital is on one W, with 21% on another W nearby. The first W's 3 bonds to N, of 1.82 to 1.89 Å, lengthen by 0.02 Å, and its bond to O, of 1.82 Å, lengthens by 0.05 Å.", "At a charge of 0 the defect can capture a hole from the valence-band top, which frees 2.74 eV. The atoms then move, by 1.3 amu^½ Å in mass-weighted distance, and give 0.33 eV to phonons, so the emission peaks at 2.42 eV. Of that relaxation, 0.15 eV is the correction for the cell's size, mostly for the ions' polarisation beyond it. The motion and its forces are only those within the cell. By the forces that set off that motion, the phonons' mean energy is 85 meV, and so the Huang–Rhys factor is 3.8. That makes the band 0.39 eV wide at half its height in the cold, and 0.41 eV at 300 K. The two states' parabolas cross 4.5 eV up, which is the classical barrier to capture without light. Any error in HSE06's gap passes into these energies. Stiff modes rule the phonons' mean energy, so the Huang–Rhys factor is a lower bound. In our tests in GaN, this method's emission peaks were 0.15 to 0.9 eV too low.", "At a charge of −1 the extra electrons spread widely from each of the search's usual starting structures that settled in PBEsol, whose conduction band lies too low. A DX centre isn't ruled out.", "N₂ and O₂ are taken as no richer than at 1000 K and 1 bar, and all else is at 0 K. With the Fermi level less than 1.44 eV above the valence-band top its energy is below zero, so it would form until it had pushed the Fermi level back.", "Only the nearest neighbours are listed, so longer bonds may be left out. HSE06 often makes so wide a gap too narrow, by a few tenths of an eV or, in the widest, by over 2 eV, so levels may lie further from one edge or both than is given, and one just inside the true gap may be missed. The edges' error also passes into the formation energies of charged states, and of those with a shallow or localised carrier.", "The remaining notes are on the crystal's structure and ground state.", "The crystal lies 14 meV per atom above another structure of this formula, one from our own calculations in space group Pnma."]}, "run_times": {"this_property": ["Our DFT code, r²SCAN single point (20 atoms, 36 k-points): 11 s on 4 vCPUs (Intel Xeon 6975P-C).", "Our DFT code, HSE06 single point with band energies (20 atoms, 36 k-points, bands at 7 k-points): 3.3 min on 16 vCPUs (AMD EPYC).", "Our DFT code, r²SCAN single point with band energies (20 atoms, 75 k-points, bands at 4 k-points): 19 s on 4 vCPUs (Intel Xeon Platinum 8488C).", "Our DFT code, r²SCAN DFPT Γ-point phonons, permittivity and Born charges with their ground state (20 atoms, 48 k-points, further k-points of its own for the field's response): 5 s on one H100 GPU.", "pydefect, finite-size charge corrections, 13 runs: 2 to 3 s each on 4 vCPUs, summing to 35 s.", "Its runs, timed or not, include those on the perfect crystal, and any on an element, but not those behind its hull of competing phases."]}}